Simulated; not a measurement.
{"formula": "LiTl3U2S6", "space_group": "C2/m", "property": "plasma frequency and Fermi velocity", "method": {"name": "r²SCAN+rVV10", "program": "The DFT code and BoltzTraP2 26.3.1", "known_error": "In our tests on 28 metals, its plasma frequencies missed the measured ones by 13% in the median and were mostly too high, most of all in the magnets Fe and FeSn, at 1.7 and 2.6 times the measured."}, "notes": ["BoltzTraP2 interpolated the bands from 2086 irreducible k-points. The sums over the Fermi surface are at 300 K, without spin–orbit coupling. The plasma frequency is Drude's, unscreened. All electrons are taken to have one mean free path λ, which isn't calculated. Correlations that make electrons heavier are left out.", "In reality an actinide's 5f bands are much changed by spin–orbit coupling and by correlation, which are left out, so these figures are only a rough guide wherever those bands reach the Fermi level.", "These are the figures of the magnetic order that is given, and can change much with that order.", "The remaining notes are on the crystal's structure and ground state.", "A partly filled 5f shell has several states in r²SCAN, and a calculation can end in one that is up to 0.1 eV per atom above the lowest, with another gap and another ranking of the magnetic orders.", "The ground state's moments on uranium are the spins alone, without the orbital moments that spin–orbit coupling brings. The real moments on uranium, and their order, may be quite different, or they may vanish.", "r²SCAN puts the filled 5f levels of uranium too high and the empty ones too low, which can close a gap.", "The ground state's two gaps alone don't show whether spin–orbit coupling has inverted the bands.", "r²SCAN+rVV10 can give a metal moments that are too large, or that the real one lacks, and can choose the wrong order."], "caution": "Some of these results are doubtful; see the notes after them.", "values": {"plasma_frequency_eV": 0.47, "rms_fermi_velocity_1e5_m_per_s": 1.22, "resistivity_times_mean_free_path_1e-16_ohm_m2": 290, "lowest_plasma_frequency_eV": 0.02, "highest_plasma_frequency_eV": 0.76, "resistivity_times_mean_free_path_along_best_axis_1e-16_ohm_m2": 118, "resistivity_times_mean_free_path_along_worst_axis_1e-16_ohm_m2": null}, "structure": {"cell": {"a": 6.895, "b": 11.962, "c": 7.759, "beta": 106.88}, "sites": [["Li", "2a", 0, 0, 0], ["Tl", "2d", 0, 0.5, 0.5], ["Tl", "4h", 0, 0.16, 0.5], ["U", "4g", 0, 0.3332, 0], ["S", "4i", 0.2788, 0, 0.8076], ["S", "8j", 0.2408, 0.1746, 0.2027]], "relaxed_in": "r²SCAN+rVV10", "starting_structure": "a calculated one from the Alexandria database"}, "ground_state": {"method": "r²SCAN+rVV10", "program": "dft", "energy_above_hull_meV_per_atom": 5, "magnetic_order": "antiferromagnetic", "kind_of_order_is_decided_in_this_method": false}, "notes_on_the_results": {"notes": ["The plasma frequency is 0.76 eV along a, 0.32 along b and 0.02 normal to the ab plane, with a root mean square of 0.47. On their own k-mesh, these sums have 0.15 states per eV and atom at the Fermi level.", "The resistivity times λ is 118 × 10⁻¹⁶ Ω m² along a, 535 along b and over 100000 normal to the ab plane, with a harmonic mean of 290. A product of over 999 isn't given as a value, since it is only rough, and the k-mesh's noise can make it far too low.", "A plasma frequency under 0.2 eV may be mostly the k-mesh's noise.", "In this method it has few carriers, whose number rests on a slight overlap of the bands, so these figures are only rough.", "The remaining notes are on the crystal's structure and ground state.", "The magnetic order is undecided, since the lowest states are too close to rank with confidence.", "The ground state's bands, in r²SCAN+rVV10, touch or overlap only slightly, and that functional can close a real gap."]}, "run_times": {"this_property": ["r²SCAN+rVV10 single point with band energies, 14 runs (24 atoms, 147 k-points, spin-polarised): from 70 s (bands at 44 k-points) to 3.6 min (bands at 320 k-points) on 16 vCPUs, summing to 30 min.", "BoltzTraP2, band interpolation and Boltzmann transport, 5 runs (24 atoms, 8 bands): from 2 s (44 irreducible k-points) to 22 s (2,086 irreducible k-points) on 4 vCPUs (AMD EPYC), summing to 34 s.", "Together these used 8.1 vCPU-hours."]}}